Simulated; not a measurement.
{"series": "A molecule breaks one of a surface atom's bonds (the etchant: HBr; the proton's relay: none; the surface: Ge(100)-(2×1), with one H on each dimer atom; the site: 1; the bond: to *Ge (a back bond); the atom's bonds to the solid: 3)", "what_changes": "the atom's end groups", "about": "These values are gathered from the members' own records, and the series may have further members that aren't given here. A pair of members is compared in the methods that have both. The methods disagree on it if two put it in opposite orders, each by more than any stated margin, and it's otherwise too close to tell if one is within that margin. Signs are counted likewise. A percentage is null where the mean size is within the margin. Agreement between methods doesn't show that they're right.", "quantities": [{"quantity": "the reaction energy, in eV", "methods_and_checks": ["Plane-wave PAW DFT on slabs in VASP 6.6.1, with no zero-point terms. A learned potential proposed the structures, r²SCAN+rVV10 converged them, and any other method is a single point on those. Where 17 saddles from the same search were set against experiments, mostly for small molecules on silicon and metals, r²SCAN+rVV10's energy from the gas was off by 0.38 eV on average (70% of their mean size), and too low in 16. Against seven measured activation energies of eliminations from silanes, halodisilanes and germanes in the gas, r²SCAN+rVV10 with zero-point terms was off by 0.18 eV on average (8%), and missed our mark on the changes between like reactions (0.28 eV off, or about 100% of their mean size). On those molecules ωB97M-V (7%) and CCSD(T) (5%) met our marks. The highest step of one atom's removal didn't predict the measured activation energies of eight whole etches of Si and SiO₂, and missed our mark. Three of those, all by halogens or their atoms, had a stage for which no path to a stable product was found, and the other five were off by 0.8 eV on average (about 80%). These checks, and any counts of repeated searches, are from calculations in our DFT code, another code. The quickest 26 of 28 steps that were searched afresh in both codes had the same sort of outcome, though in one a search found only a part of the path. Their r²SCAN+rVV10 barriers and other energies differed by a mean 0.018 eV (under 2%), and by at most 0.05 eV but for two reaction energies (0.13 and 0.28 eV), whose searches probably found different products. The other 2 weren't compared. RPBE has no dispersion term, so can put a state that dispersion binds, as it does a large adsorbed molecule, far too high. The methods' agreement is therefore also counted without it."], "members": [{"member": "Br", "r²SCAN+rVV10": 0.07, "HSE06-D3(BJ)": 0.07, "rev-vdW-DF2": 0.04, "RPBE": 0.56}, {"member": "H", "note": "It's to the lowest product found. The first search's product gives -0.02 eV in r²SCAN+rVV10. ", "r²SCAN+rVV10": -0.08, "HSE06-D3(BJ)": -0.09, "rev-vdW-DF2": -0.08, "RPBE": 0.34}], "agreement": {"margin": 0.03, "all methods but RPBE": {"on_each_member's_sign": {"agree": 2, "disagree": 0}, "on_each_pair's_order": {"agree": 1, "disagree": 0}}, "all methods": {"on_each_member's_sign": {"agree": 1, "disagree": 1}, "on_each_pair's_order": {"agree": 1, "disagree": 0}}, "HSE06-D3(BJ) against r²SCAN+rVV10": {"on_each_member's_sign": {"agree": 2, "disagree": 0}, "on_each_pair's_order": {"agree": 1, "disagree": 0}, "mean_difference": -0.005, "mean_absolute_difference_as_percent_of_the_mean_size": 6.7, "mean_absolute_difference_in_changes_between_members_as_percent_of_their_mean_size": 6.7}, "rev-vdW-DF2 against r²SCAN+rVV10": {"on_each_member's_sign": {"agree": 2, "disagree": 0}, "on_each_pair's_order": {"agree": 1, "disagree": 0}, "mean_difference": -0.015, "mean_absolute_difference_as_percent_of_the_mean_size": 20.0, "mean_absolute_difference_in_changes_between_members_as_percent_of_their_mean_size": 20.0}, "RPBE against r²SCAN+rVV10": {"on_each_member's_sign": {"agree": 1, "disagree": 1}, "on_each_pair's_order": {"agree": 1, "disagree": 0}, "mean_difference": 0.455, "mean_absolute_difference_as_percent_of_the_mean_size": 606.7, "mean_absolute_difference_in_changes_between_members_as_percent_of_their_mean_size": 46.7}}}]}